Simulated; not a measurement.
{"formula": "KTaOBr4", "space_group": "C2", "property": "relaxed structure and formation energy", "method": {"name": "r²SCAN+rVV10", "program": "dft", "known_error": "On layered crystals in our tests, it missed measured formation enthalpies by 0.08 eV per atom and volumes by 1.9% on average. Its competing phases and elements may have used any of our builds. Put on one zero, their energies agreed within 0.13 meV per atom in nine of ten, but about one magnetic run in fifty ended in another state."}, "notes": ["The values with spin–orbit coupling rest on a further run, with no atom moved. All the others leave it out.", "The hull is built from a list of measured and predicted phases of these elements, in the same method. Most of those were relaxed by a learned potential and then loosely by DFT, which in a few left the potential's cell as it was.", "In our tests the cohesive energies of 22 transition metals missed by 0.4 eV per atom on average, and a compound carries its elements' errors in proportion.", "A label such as Br1 counts that element's sites, in the structure's order.", "The formation energy is relative to bcc K, bcc Ta, O₂ molecules and solid Br₂.", "Our list of phases has no other structure of this formula, so none was compared.", "The gap of a halide in r²SCAN+rVV10 is typically 25 to 35% too narrow, by our tests.", "With spin–orbit coupling a gap in r²SCAN+rVV10 is usually too narrow, so it needn't be nearer the real one than the gap without."], "values": {"formation_energy_eV_per_atom": -1.762, "energy_above_hull_meV_per_atom": 0, "cohesive_energy_eV_per_atom": 4.34, "band_gap_eV": 2.5, "gap_is_direct": false, "least_direct_gap_eV": 2.54, "density_g_per_cm3": 4.93, "volume_Å3_per_atom": 26.75, "magnetic_order": "none", "formation_energy_with_spin_orbit_eV_per_atom": -1.759, "band_gap_with_spin_orbit_eV": 2.38, "least_direct_gap_with_spin_orbit_eV": 2.39, "dimensions_of_bonding": 2, "is_polar": true, "nearest_neighbours_Å": {"Ta–O": 1.83, "Ta–Br": 2.54, "K–Br": 3.29}, "neighbours": {"K": "8 Br (2 at 3.29, 2 at 3.30 and 4 at 3.34 Å) [KBr₈ cube]", "Ta": "2 O at 1.83 and 2.07 Å (180° apart) and 4 Br (2 at 2.54 and 2 at 2.55 Å) [TaO₂Br₄ octahedron, uneven bonds, angles 87 to 93°]", "O": "2 Ta at 1.83 and 2.07 Å (180° apart)", "Br1": "1 Ta at 2.54 Å and 2 K at 3.29 and 3.30 Å", "Br2": "1 Ta at 2.55 Å and 2 K at 3.34 Å"}, "shortest_distances_of_other_pairs_Å": {"K–K": 3.9, "Ta–Ta": 3.9}, "lowest_mixture_of_other_formulas": [{"formula": "KTaBr6", "space_group": "C2/c", "share_of_atoms": 0.571, "formation_energy_eV_per_atom": -1.304, "structure_is_by_analogy": true}, {"formula": "TaO2Br", "space_group": "Cmcm", "share_of_atoms": 0.286, "formation_energy_eV_per_atom": -2.529, "structure_is_from": "OQMD"}, {"formula": "KBr", "space_group": "Fm-3m", "share_of_atoms": 0.143, "formation_energy_eV_per_atom": -1.979, "structure_is_from": "the Materials Project"}], "energy_above_that_mixture_meV_per_atom": -12}, "structure": {"cell": {"a": 13.283, "b": 3.901, "c": 7.558, "beta": 107.04}, "sites": [["K", "2a", 0, 0, 0], ["Ta", "2b", 0, 0.535, 0.5], ["O", "2b", 0, 0.0052, 0.5], ["Br", "4c", 0.1403, 0.4974, 0.3332], ["Br", "4c", 0.1439, 0.498, 0.8092]], "relaxed_in": "r²SCAN+rVV10", "before_relaxation": {"source": "a calculated one, made by putting other elements into a structure from the Materials Project or the Crystallography Open Database and relaxing it with the learned potential PET-OMat", "space_group": "C2", "cell": {"a": 14.042, "b": 3.967, "c": 7.799, "beta": 106.76}, "sites": [["K", "2a", 0, 0, 0], ["Ta", "2b", 0, 0.541, 0.5], ["O", "2b", 0, 0.0047, 0.5], ["Br", "4c", 0.1328, 0.4958, 0.3348], ["Br", "4c", 0.1362, 0.4965, 0.8001]]}}, "notes_on_the_results": {"notes": ["DFT reaches this structure both by itself and after a learned potential has taken the relaxation's first steps. No distortion of lower symmetry was looked for, except any that an order of spins or orbitals brings, so the crystal may be unstable against one.", "Through its 2 O and 4 Br, Ta shares corners with 2 Ta (Ta–O–Ta 180°). That count leaves out K.", "The strongest bonds, judged by their lengths, form layers, and the shortest contact between those is Br–Br at 3.79 Å.", "No moments survive from a start with parallel spins.", "The band gap is indirect, from a point near k = (0.65, 0, −0.24) to the zone-boundary point k = (1, 0, 0). The least direct gap lies at Γ. Here k is in the reciprocal axes of the conventional cell."]}, "run_times": {"relaxation_and_ground_state": ["r²SCAN+rVV10 single point, 3 runs (7 atoms): from 4 s (36 k-points) to 13 s (60 k-points, spin-polarised) on 4 vCPUs (AMD EPYC), summing to 30 s.", "r²SCAN+rVV10 relaxation, 3 runs (7 atoms): from 12 s to 16 s (both of those: 36 k-points, 6 steps) on 4 vCPUs (AMD EPYC), summing to 44 s.", "r²SCAN+rVV10 relaxation (7 atoms, 225 k-points, 4 steps): 13 s on 16 vCPUs (Intel Xeon).", "r²SCAN+rVV10 single point with band energies, 3 runs (7 atoms, 60 k-points): from 9 s (bands at 22 k-points) to 12 s (bands at 88 k-points) on 4 vCPUs (AMD EPYC), summing to 30 s.", "r²SCAN+rVV10+SOC single point with band energies, 2 runs (7 atoms, 36 k-points): 5 s (bands at 11 k-points) and 7 s (with a search for the band edges over many further k-points) on 16 vCPUs (AMD EPYC).", "Together these used 14 vCPU-minutes."]}}